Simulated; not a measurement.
{"material": "amorphous Be₀.₉Zr₀.₁O₁.₁ on GaN", "family": "amorphous insulators on GaN and silicon carbide", "design": {"channel": "GaN", "host": "Be", "guest": "Zr", "share": 0.1, "nitrogen": 0}, "what": "one periodic stack of amorphous Be₀.₉Zr₀.₁O₁.₁ and GaN(0001), with two interfaces", "formula": "Be63Ga120Zr7H18N120O86", "method": "Quenched from the melt with the learned potential PET-MAD, and partly relaxed in r²SCAN with the channel's inner planes held. The barriers use this stack's line-up, HSE06 edges for the channel, and dielectric-dependent PBE0 edges for the vibrating glass. The channel is two mirrored halves, whose backs are capped with hydrogen and face each other across a gap.", "check_against_measurements": {"summary": "Barriers for holes were compared with 18 photoemission values from three groups, mostly of simple oxides on GaN. A change of insulator within one group's values was 0.63 eV off, against 1.03 eV for predicting no change, but among the metal oxides alone it was hardly better than predicting no change. Barriers for electrons failed the same check (1.6 eV off, no better than no change), and oxynitrides, the interface's own dipole and the other properties are unchecked.", "properties": {"barrier for holes": {"bar": "missed, with an error in a change of 0.63 eV, where 0.5 was allowed and predicting no change gives 1.03", "least_change_taken_as_resolved": "0.65 eV"}}, "failed": {"barrier for electrons": "an error in a change of 1.63 eV, against a bar of 0.50 and 1.60 for predicting no change"}}, "known_limit": "Against 12 measured cases on GaN and SiC, ten of this method's conduction edges were within about 0.8 eV, as often high as low. MgO's was about 3 eV too low, and that of an oxide of Al and Ti 1.5 eV too high. So a change in the barrier for electrons between insulators was no better than predicting none.", "caveats": ["By our own rule, a cell is partly crystallised if its cations' strongest Bragg peak is over half a perfect crystal's. Glassy ones have 0.15 to 0.4 of it, and some lie between.", "The hybrid's gaps of these glasses can miss those of real films by about 2 eV either way. Silica's is 9.9 eV against a measured 8.9 (Afanas'ev and Stesmans, 2000), and MgO's barriers on GaN are 2.3 eV for holes and 0.1 for electrons, against a measured 1.2 and 2.8 (Supardan and colleagues, 2019)."], "quench_ps": 14.1, "partly_crystallised": false, "strongest_bragg_peak_of_the_cations": 0.226, "barriers_ev": {"electrons": 2.661, "holes": 1.792}, "r2scan_gap_at_one_k_point_ev": 2.405, "largest_force_left_ev_angstrom": 0.075, "structure_from_learned_potential": {"lattice_angstrom": [[9.567, 5.524, 0.0], [-9.567, 5.524, 0.0], [0.0, 0.0, 44.544]], "sites_fractional": [["Ga", 0.989, 0.4934, 0.6309], ["Ga", 0.1609, 0.8254, 0.6299], ["Ga", 0.0021, 0.9987, 0.6298], ["Ga", 0.1621, 0.3293, 0.6279], ["Ga", 0.3279, 0.6619, 0.6273], ["Ga", 0.3314, 0.1669, 0.629], ["Ga", 0.4927, 0.4976, 0.6283], ["Ga", 0.6624, 0.8296, 0.6282], ["Ga", 0.4984, 0.0011, 0.6302], ["Ga", 0.6617, 0.3358, 0.6316], ["Ga", 0.8342, 0.6755, 0.6319], ["Ga", 0.8284, 0.1632, 0.6295], ["N", 0.1585, 0.6585, 0.6153], ["N", 0.3295, 0.9967, 0.6167], ["N", 0.1653, 0.1646, 0.6142], ["N", 0.3275, 0.4966, 0.6135], ["N", 0.4959, 0.8332, 0.6153], ["N", 0.4961, 0.3321, 0.6146], ["N", 0.6632, 0.6634, 0.6156], ["N", 0.8333, 0.9983, 0.6159], ["N", 0.6639, 0.1692, 0.616], ["N", 0.8277, 0.5041, 0.6169], ["N", 0.0001, 0.8336, 0.6145], ["N", 0.9947, 0.3304, 0.6156], ["Ga", 0.1649, 0.6653, 0.5715], ["Ga", 0.3326, 0.9994, 0.5721], ["Ga", 0.1666, 0.1661, 0.5711], ["Ga", 0.3328, 0.4993, 0.5706], ["Ga", 0.4996, 0.8337, 0.5714], ["Ga", 0.4998, 0.333, 0.5714], ["Ga", 0.667, 0.6659, 0.5717], ["Ga", 0.8343, 0.0002, 0.5717], ["Ga", 0.6663, 0.1676, 0.572], ["Ga", 0.8323, 0.5009, 0.5726], ["Ga", 0.9999, 0.8332, 0.5715], ["Ga", 0.9994, 0.3335, 0.5716], ["N", 0.0, 0.5, 0.5572], ["N", 0.1667, 0.8333, 0.5572], ["N", 0.0, 0.0, 0.5572], ["N", 0.1667, 0.3333, 0.5572], ["N", 0.3333, 0.6667, 0.5572], ["N", 0.3333, 0.1667, 0.5572], ["N", 0.5, 0.5, 0.5572], ["N", 0.6667, 0.8333, 0.5572], ["N", 0.5, 0.0, 0.5572], ["N", 0.6667, 0.3333, 0.5572], ["N", 0.8333, 0.6667, 0.5572], ["N", 0.8333, 0.1667, 0.5572], ["Ga", 0.0, 0.5, 0.5133], ["Ga", 0.1667, 0.8333, 0.5133], ["Ga", 0.0, 0.0, 0.5133], ["Ga", 0.1667, 0.3333, 0.5133], ["Ga", 0.3333, 0.6667, 0.5133], ["Ga", 0.3333, 0.1667, 0.5133], ["Ga", 0.5, 0.5, 0.5133], ["Ga", 0.6667, 0.8333, 0.5133], ["Ga", 0.5, 0.0, 0.5133], ["Ga", 0.6667, 0.3333, 0.5133], ["Ga", 0.8333, 0.6667, 0.5133], ["Ga", 0.8333, 0.1667, 0.5133], ["N", 0.1667, 0.6667, 0.4989], ["N", 0.3333, 1.0, 0.4989], ["N", 0.1667, 0.1667, 0.4989], ["N", 0.3333, 0.5, 0.4989], ["N", 0.5, 0.8333, 0.4989], ["N", 0.5, 0.3333, 0.4989], ["N", 0.6667, 0.6667, 0.4989], ["N", 0.8333, 1.0, 0.4989], ["N", 0.6667, 0.1667, 0.4989], ["N", 0.8333, 0.5, 0.4989], ["N", 0.0, 0.8333, 0.4989], ["N", 1.0, 0.3333, 0.4989], ["Ga", 0.1667, 0.6667, 0.455], ["Ga", 0.3333, 1.0, 0.455], ["Ga", 0.1667, 0.1667, 0.455], ["Ga", 0.3333, 0.5, 0.455], ["Ga", 0.5, 0.8333, 0.455], ["Ga", 0.5, 0.3333, 0.455], ["Ga", 0.6667, 0.6667, 0.455], ["Ga", 0.8333, 1.0, 0.455], ["Ga", 0.6667, 0.1667, 0.455], ["Ga", 0.8333, 0.5, 0.455], ["Ga", 0.0, 0.8333, 0.455], ["Ga", 1.0, 0.3333, 0.455], ["N", 0.0, 0.5, 0.4406], ["N", 0.1667, 0.8333, 0.4406], ["N", 0.0, 0.0, 0.4406], ["N", 0.1667, 0.3333, 0.4406], ["N", 0.3333, 0.6667, 0.4406], ["N", 0.3333, 0.1667, 0.4406], ["N", 0.5, 0.5, 0.4406], ["N", 0.6667, 0.8333, 0.4406], ["N", 0.5, 0.0, 0.4406], ["N", 0.6667, 0.3333, 0.4406], ["N", 0.8333, 0.6667, 0.4406], ["N", 0.8333, 0.1667, 0.4406], ["Ga", 0.0, 0.5, 0.3967], ["Ga", 0.1667, 0.8333, 0.3967], ["Ga", 0.0, 0.0, 0.3967], ["Ga", 0.1667, 0.3333, 0.3967], ["Ga", 0.3333, 0.6667, 0.3967], ["Ga", 0.3333, 0.1667, 0.3967], ["Ga", 0.5, 0.5, 0.3967], ["Ga", 0.6667, 0.8333, 0.3967], ["Ga", 0.5, 0.0, 0.3967], ["Ga", 0.6667, 0.3333, 0.3967], ["Ga", 0.8333, 0.6667, 0.3967], ["Ga", 0.8333, 0.1667, 0.3967], ["N", 0.1667, 0.6667, 0.3823], ["N", 0.3333, 1.0, 0.3823], ["N", 0.1667, 0.1667, 0.3823], ["N", 0.3333, 0.5, 0.3823], ["N", 0.5, 0.8333, 0.3823], ["N", 0.5, 0.3333, 0.3823], ["N", 0.6667, 0.6667, 0.3823], ["N", 0.8333, 1.0, 0.3823], ["N", 0.6667, 0.1667, 0.3823], ["N", 0.8333, 0.5, 0.3823], ["N", 0.0, 0.8333, 0.3823], ["N", 1.0, 0.3333, 0.3823], ["H", 0.3333, 1.0, 0.3594], ["H", 0.1667, 0.1667, 0.3594], ["H", 0.3333, 0.5, 0.3594], ["H", 0.5, 0.8333, 0.3594], ["H", 0.6667, 0.6667, 0.3594], ["H", 0.6667, 0.1667, 0.3594], ["H", 0.8333, 0.5, 0.3594], ["H", 0.0, 0.8333, 0.3594], ["H", 1.0, 0.3333, 0.3594], ["Ga", 0.9999, 0.4924, 0.0029], ["Ga", 0.1635, 0.8269, 0.0016], ["Ga", 0.0037, 0.9995, 0.9993], ["Ga", 0.17, 0.3322, 0.0023], ["Ga", 0.3352, 0.6652, 0.0017], ["Ga", 0.332, 0.163, 0.0024], ["Ga", 0.4988, 0.4902, 0.9988], ["Ga", 0.6727, 0.8347, 0.0003], ["Ga", 0.497, 0.9935, 0.9996], ["Ga", 0.6617, 0.3234, 0.9994], ["Ga", 0.8315, 0.6534, 0.9976], ["Ga", 0.8372, 0.1619, 0.998], ["N", 0.1649, 0.6621, 0.0157], ["N", 0.332, 0.9955, 0.0153], ["N", 0.1677, 0.1638, 0.0156], ["N", 0.3377, 0.499, 0.0146], ["N", 0.5042, 0.8324, 0.0147], ["N", 0.4995, 0.3276, 0.0154], ["N", 0.6669, 0.6609, 0.012], ["N", 0.8393, 0.0004, 0.0151], ["N", 0.6685, 0.1591, 0.0127], ["N", 0.8289, 0.4898, 0.0148], ["N", 0.9947, 0.8265, 0.0129], ["N", 0.9999, 0.3259, 0.0156], ["Ga", 0.1665, 0.6662, 0.059], ["Ga", 0.3336, 0.9995, 0.0587], ["Ga", 0.1663, 0.1658, 0.0589], ["Ga", 0.3345, 0.5, 0.0584], ["Ga", 0.5012, 0.8339, 0.0583], ["Ga", 0.5004, 0.3331, 0.0587], ["Ga", 0.6669, 0.6658, 0.0571], ["Ga", 0.8345, 0.001, 0.0582], ["Ga", 0.6676, 0.1658, 0.0574], ["Ga", 0.8322, 0.4989, 0.0582], ["Ga", 0.9986, 0.8324, 0.0576], ["Ga", 0.9993, 0.3315, 0.0588], ["N", 0.0, 0.5, 0.0727], ["N", 0.1667, 0.8333, 0.0727], ["N", 0.0, 0.0, 0.0727], ["N", 0.1667, 0.3333, 0.0727], ["N", 0.3333, 0.6667, 0.0727], ["N", 0.3333, 0.1667, 0.0727], ["N", 0.5, 0.5, 0.0727], ["N", 0.6667, 0.8333, 0.0727], ["N", 0.5, 0.0, 0.0727], ["N", 0.6667, 0.3333, 0.0727], ["N", 0.8333, 0.6667, 0.0727], ["N", 0.8333, 0.1667, 0.0727], ["Ga", 0.0, 0.5, 0.1166], ["Ga", 0.1667, 0.8333, 0.1166], ["Ga", 0.0, 0.0, 0.1166], ["Ga", 0.1667, 0.3333, 0.1166], ["Ga", 0.3333, 0.6667, 0.1166], ["Ga", 0.3333, 0.1667, 0.1166], ["Ga", 0.5, 0.5, 0.1166], ["Ga", 0.6667, 0.8333, 0.1166], ["Ga", 0.5, 0.0, 0.1166], ["Ga", 0.6667, 0.3333, 0.1166], ["Ga", 0.8333, 0.6667, 0.1166], ["Ga", 0.8333, 0.1667, 0.1166], ["N", 0.1667, 0.6667, 0.131], ["N", 0.3333, 1.0, 0.131], ["N", 0.1667, 0.1667, 0.131], ["N", 0.3333, 0.5, 0.131], ["N", 0.5, 0.8333, 0.131], ["N", 0.5, 0.3333, 0.131], ["N", 0.6667, 0.6667, 0.131], ["N", 0.8333, 1.0, 0.131], ["N", 0.6667, 0.1667, 0.131], ["N", 0.8333, 0.5, 0.131], ["N", 0.0, 0.8333, 0.131], ["N", 1.0, 0.3333, 0.131], ["Ga", 0.1667, 0.6667, 0.1749], ["Ga", 0.3333, 1.0, 0.1749], ["Ga", 0.1667, 0.1667, 0.1749], ["Ga", 0.3333, 0.5, 0.1749], ["Ga", 0.5, 0.8333, 0.1749], ["Ga", 0.5, 0.3333, 0.1749], ["Ga", 0.6667, 0.6667, 0.1749], ["Ga", 0.8333, 1.0, 0.1749], ["Ga", 0.6667, 0.1667, 0.1749], ["Ga", 0.8333, 0.5, 0.1749], ["Ga", 0.0, 0.8333, 0.1749], ["Ga", 1.0, 0.3333, 0.1749], ["N", 0.0, 0.5, 0.1893], ["N", 0.1667, 0.8333, 0.1893], ["N", 0.0, 0.0, 0.1893], ["N", 0.1667, 0.3333, 0.1893], ["N", 0.3333, 0.6667, 0.1893], ["N", 0.3333, 0.1667, 0.1893], ["N", 0.5, 0.5, 0.1893], ["N", 0.6667, 0.8333, 0.1893], ["N", 0.5, 0.0, 0.1893], ["N", 0.6667, 0.3333, 0.1893], ["N", 0.8333, 0.6667, 0.1893], ["N", 0.8333, 0.1667, 0.1893], ["Ga", 0.0, 0.5, 0.2332], ["Ga", 0.1667, 0.8333, 0.2332], ["Ga", 0.0, 0.0, 0.2332], ["Ga", 0.1667, 0.3333, 0.2332], ["Ga", 0.3333, 0.6667, 0.2332], ["Ga", 0.3333, 0.1667, 0.2332], ["Ga", 0.5, 0.5, 0.2332], ["Ga", 0.6667, 0.8333, 0.2332], ["Ga", 0.5, 0.0, 0.2332], ["Ga", 0.6667, 0.3333, 0.2332], ["Ga", 0.8333, 0.6667, 0.2332], ["Ga", 0.8333, 0.1667, 0.2332], ["N", 0.1667, 0.6667, 0.2476], ["N", 0.3333, 1.0, 0.2476], ["N", 0.1667, 0.1667, 0.2476], ["N", 0.3333, 0.5, 0.2476], ["N", 0.5, 0.8333, 0.2476], ["N", 0.5, 0.3333, 0.2476], ["N", 0.6667, 0.6667, 0.2476], ["N", 0.8333, 1.0, 0.2476], ["N", 0.6667, 0.1667, 0.2476], ["N", 0.8333, 0.5, 0.2476], ["N", 0.0, 0.8333, 0.2476], ["N", 1.0, 0.3333, 0.2476], ["H", 0.3333, 1.0, 0.2705], ["H", 0.1667, 0.1667, 0.2705], ["H", 0.3333, 0.5, 0.2705], ["H", 0.5, 0.8333, 0.2705], ["H", 0.6667, 0.6667, 0.2705], ["H", 0.6667, 0.1667, 0.2705], ["H", 0.8333, 0.5, 0.2705], ["H", 0.0, 0.8333, 0.2705], ["H", 1.0, 0.3333, 0.2705], ["Be", 0.1032, 0.1758, 0.7512], ["O", 0.8932, 0.3113, 0.7756], ["O", 0.9229, 0.4355, 0.6702], ["O", 0.2389, 0.2786, 0.8229], ["Be", 0.5025, 0.5486, 0.9336], ["Be", 0.8822, 0.4936, 0.9463], ["O", 0.3252, 0.0768, 0.8043], ["O", 0.7966, 0.506, 0.7156], ["O", 0.8352, 0.4805, 0.815], ["O", 0.7984, 0.7359, 0.8516], ["O", 0.8136, 0.3849, 0.9195], ["O", 0.5226, 0.6955, 0.8554], ["Be", 0.222, 0.3949, 0.9274], ["O", 0.5185, 0.8306, 0.9161], ["O", 0.1579, 0.3201, 0.961], ["Zr", 0.6561, 0.9768, 0.6948], ["O", 0.8415, 0.9492, 0.708], ["O", 0.2277, 0.6021, 0.861], ["Be", 0.2186, 0.0223, 0.7754], ["O", 0.9412, 0.4561, 0.8719], ["O", 0.3569, 0.5281, 0.8082], ["Be", 0.1042, 0.022, 0.8714], ["O", 0.9888, 0.3194, 0.7146], ["Be", 0.0774, 0.2129, 0.8396], ["Be", 0.2591, 0.3777, 0.7962], ["O", 0.2589, 0.6775, 0.7499], ["Be", 0.1237, 0.3137, 0.7031], ["O", 0.4531, 0.4787, 0.6691], ["O", 0.0538, 0.8662, 0.8727], ["O", 0.0733, 0.3774, 0.9156], ["Be", 0.7684, 0.619, 0.7302], ["Be", 0.0522, 0.254, 0.89], ["O", 0.0234, 0.1017, 0.87], ["O", 0.8038, 0.9709, 0.9134], ["Be", 0.0034, 0.0084, 0.7049], ["O", 0.8493, 0.7057, 0.7595], ["Be", 0.7583, 0.7811, 0.6895], ["Be", 0.8683, 0.0101, 0.948], ["O", 0.6515, 0.672, 0.9272], ["O", 0.8811, 0.1961, 0.8916], ["O", 0.3126, 0.1432, 0.9594], ["O", 0.1306, 0.7839, 0.6703], ["Be", 0.2849, 0.1673, 0.8259], ["O", 0.6604, 0.8273, 0.6693], ["Be", 0.8147, 0.9803, 0.7411], ["O", 0.6093, 0.3337, 0.6711], ["Be", 0.4242, 0.8538, 0.8052], ["Be", 0.2286, 0.737, 0.9476], ["O", 0.748, 0.9706, 0.8545], ["O", 0.716, 0.8907, 0.9615], ["Be", 0.924, 0.5262, 0.6977], ["Be", 0.0799, 0.4744, 0.8622], ["Be", 0.2084, 0.9368, 0.7328], ["O", 0.1981, 0.3598, 0.7639], ["Be", 0.9871, 0.0449, 0.7896], ["O", 0.3654, 0.5343, 0.9197], ["O", 0.4505, 0.9859, 0.9587], ["Be", 0.8614, 0.0448, 0.8804], ["Be", 0.8168, 0.005, 0.8215], ["O", 0.6886, 0.0281, 0.7402], ["Be", 0.1642, 0.1716, 0.9471], ["Be", 0.6572, 0.6977, 0.8377], ["O", 0.6442, 0.2122, 0.7187], ["O", 0.13, 0.0882, 0.7758], ["O", 0.2495, 0.0875, 0.8556], ["Be", 0.2477, 0.7154, 0.8837], ["Be", 0.6681, 0.8254, 0.9283], ["O", 0.479, 0.2854, 0.9116], ["Be", 0.5941, 0.7102, 0.7341], ["Be", 0.4861, 0.3692, 0.6826], ["O", 0.0635, 0.5925, 0.7151], ["O", 0.1138, 0.351, 0.8589], ["O", 0.0198, 0.7617, 0.8199], ["Be", 0.418, 0.7274, 0.7512], ["Be", 0.6364, 0.0998, 0.81], ["Be", 0.1835, 0.7372, 0.7757], ["O", 0.3394, 0.0914, 0.748], ["O", 0.5081, 0.0068, 0.6724], ["O", 0.326, 0.6872, 0.9622], ["O", 0.8739, 0.1727, 0.9548], ["Be", 0.3281, 0.4662, 0.7428], ["O", 0.0504, 0.8923, 0.7178], ["Be", 0.6444, 0.9211, 0.7719], ["Be", 0.6604, 0.3683, 0.7078], ["Zr", 0.3359, 0.4941, 0.8524], ["O", 0.0185, 0.0349, 0.9579], ["Be", 0.7591, 0.378, 0.8422], ["Be", 0.9573, 0.6137, 0.804], ["O", 0.1865, 0.8434, 0.9601], ["Be", 0.6588, 0.1481, 0.7485], ["Be", 0.3474, 0.2823, 0.8981], ["Be", 0.9225, 0.3546, 0.8992], ["O", 0.2707, 0.8012, 0.8056], ["Zr", 0.0634, 0.4635, 0.7499], ["O", 0.4858, 0.7867, 0.7183], ["O", 0.4812, 0.4393, 0.9586], ["Be", 0.7903, 0.1152, 0.9199], ["O", 0.8789, 0.8978, 0.8044], ["Zr", 0.2168, 0.893, 0.8396], ["O", 0.4222, 0.3873, 0.8707], ["O", 0.1231, 0.1686, 0.7152], ["Zr", 0.4443, 0.1318, 0.7037], ["Zr", 0.5472, 0.8829, 0.8669], ["O", 0.3112, 0.9193, 0.7122], ["Be", 0.6711, 0.2533, 0.9306], ["O", 0.5755, 0.1318, 0.7778], ["O", 0.8665, 0.7464, 0.6712], ["O", 0.6861, 0.4035, 0.8687], ["O", 0.3096, 0.6273, 0.6682], ["O", 0.8128, 0.1534, 0.6713], ["O", 0.7285, 0.2401, 0.8261], ["O", 0.3324, 0.1854, 0.672], ["O", 0.4607, 0.5967, 0.7544], ["O", 0.501, 0.3353, 0.716], ["Be", 0.9031, 0.2991, 0.6861], ["Be", 0.5335, 0.9674, 0.933], ["O", 0.1614, 0.3014, 0.6687], ["Be", 0.0161, 0.3343, 0.9493], ["O", 0.7309, 0.035, 0.7965], ["O", 0.5164, 0.964, 0.8289], ["Zr", 0.2637, 0.7253, 0.7021], ["Be", 0.7764, 0.6422, 0.9287], ["O", 0.2095, 0.2441, 0.9139], ["Be", 0.4942, 0.6418, 0.7897], ["O", 0.6358, 0.6724, 0.8038], ["Be", 0.882, 0.1662, 0.7849], ["Be", 0.3354, 0.5058, 0.681], ["Be", 0.8987, 0.7426, 0.8764], ["O", 0.9366, 0.0995, 0.7599], ["O", 0.8332, 0.6008, 0.9575], ["O", 0.3332, 0.8633, 0.8707], ["O", 0.6441, 0.1062, 0.9196], ["O", 0.7081, 0.834, 0.7573], ["O", 0.9665, 0.1476, 0.8144], ["O", 0.9873, 0.4608, 0.9623], ["Be", 0.3137, 0.9959, 0.9559], ["Be", 0.8231, 0.4839, 0.8889], ["O", 0.4911, 0.8044, 0.7818], ["O", 0.8524, 0.6317, 0.9008], ["O", 0.6751, 0.6651, 0.7138], ["Be", 0.0294, 0.8406, 0.6819], ["Be", 0.9061, 0.8025, 0.8261], ["Be", 0.4334, 0.1156, 0.7766], ["Be", 0.4797, 0.2975, 0.947], ["Be", 0.7657, 0.7662, 0.7809], ["Be", 0.3616, 0.6739, 0.9276], ["O", 0.1443, 0.8561, 0.7636], ["O", 0.2318, 0.6919, 0.9161], ["O", 0.0597, 0.0109, 0.6701], ["O", 0.6118, 0.2867, 0.9594], ["Be", 0.1816, 0.1707, 0.6804], ["O", 0.0446, 0.5918, 0.7797], ["Be", 0.9963, 0.8059, 0.7489], ["Be", 0.5491, 0.3675, 0.8818], ["Be", 0.82, 0.3457, 0.8014], ["O", 0.2633, 0.4636, 0.7128]]}, "structure_after_r2scan": {"lattice_angstrom": [[9.567, 5.524, 0.0], [-9.567, 5.524, 0.0], [0.0, 0.0, 44.544]], "sites_fractional": [["Ga", 0.991, 0.4961, 0.6308], ["Ga", 0.1626, 0.8284, 0.6297], ["Ga", 0.0031, 0.0015, 0.6296], ["Ga", 0.1635, 0.3315, 0.6281], ["Ga", 0.3296, 0.6649, 0.6274], ["Ga", 0.3319, 0.168, 0.629], ["Ga", 0.4947, 0.5001, 0.6281], ["Ga", 0.664, 0.8319, 0.6286], ["Ga", 0.5002, 0.0044, 0.63], ["Ga", 0.6636, 0.3398, 0.6317], ["Ga", 0.8362, 0.6785, 0.6317], ["Ga", 0.8303, 0.1666, 0.6299], ["N", 0.1602, 0.661, 0.6153], ["N", 0.3311, 0.9988, 0.6163], ["N", 0.1665, 0.1669, 0.6141], ["N", 0.3292, 0.4991, 0.6139], ["N", 0.4979, 0.8359, 0.6154], ["N", 0.497, 0.3341, 0.6148], ["N", 0.6651, 0.6663, 0.6156], ["N", 0.834, 0.0008, 0.616], ["N", 0.666, 0.173, 0.6161], ["N", 0.8298, 0.5068, 0.6169], ["N", 0.0018, 0.8366, 0.6144], ["N", 0.9963, 0.333, 0.6155], ["Ga", 0.165, 0.6655, 0.5716], ["Ga", 0.3329, 0.9997, 0.572], ["Ga", 0.1667, 0.1664, 0.5711], ["Ga", 0.3328, 0.4995, 0.5708], ["Ga", 0.5, 0.8342, 0.5715], ["Ga", 0.4999, 0.3332, 0.5715], ["Ga", 0.6673, 0.6665, 0.5717], ["Ga", 0.8343, 0.0006, 0.5719], ["Ga", 0.6667, 0.1682, 0.5721], ["Ga", 0.8325, 0.5013, 0.5726], ["Ga", 0.0001, 0.8336, 0.5714], ["Ga", 0.9995, 0.3336, 0.5717], ["N", 0.0, 0.5, 0.5572], ["N", 0.1667, 0.8333, 0.5572], ["N", 0.0, 0.0, 0.5572], ["N", 0.1667, 0.3333, 0.5572], ["N", 0.3333, 0.6667, 0.5572], ["N", 0.3333, 0.1667, 0.5572], ["N", 0.5, 0.5, 0.5572], ["N", 0.6667, 0.8333, 0.5572], ["N", 0.5, 0.0, 0.5572], ["N", 0.6667, 0.3333, 0.5572], ["N", 0.8333, 0.6667, 0.5572], ["N", 0.8333, 0.1667, 0.5572], ["Ga", 0.0, 0.5, 0.5133], ["Ga", 0.1667, 0.8333, 0.5133], ["Ga", 0.0, 0.0, 0.5133], ["Ga", 0.1667, 0.3333, 0.5133], ["Ga", 0.3333, 0.6667, 0.5133], ["Ga", 0.3333, 0.1667, 0.5133], ["Ga", 0.5, 0.5, 0.5133], ["Ga", 0.6667, 0.8333, 0.5133], ["Ga", 0.5, 0.0, 0.5133], ["Ga", 0.6667, 0.3333, 0.5133], ["Ga", 0.8333, 0.6667, 0.5133], ["Ga", 0.8333, 0.1667, 0.5133], ["N", 0.1667, 0.6667, 0.4989], ["N", 0.3333, 1.0, 0.4989], ["N", 0.1667, 0.1667, 0.4989], ["N", 0.3333, 0.5, 0.4989], ["N", 0.5, 0.8333, 0.4989], ["N", 0.5, 0.3333, 0.4989], ["N", 0.6667, 0.6667, 0.4989], ["N", 0.8333, 1.0, 0.4989], ["N", 0.6667, 0.1667, 0.4989], ["N", 0.8333, 0.5, 0.4989], ["N", 0.0, 0.8333, 0.4989], ["N", 1.0, 0.3333, 0.4989], ["Ga", 0.1667, 0.6667, 0.455], ["Ga", 0.3333, 1.0, 0.455], ["Ga", 0.1667, 0.1667, 0.455], ["Ga", 0.3333, 0.5, 0.455], ["Ga", 0.5, 0.8333, 0.455], ["Ga", 0.5, 0.3333, 0.455], ["Ga", 0.6667, 0.6667, 0.455], ["Ga", 0.8333, 1.0, 0.455], ["Ga", 0.6667, 0.1667, 0.455], ["Ga", 0.8333, 0.5, 0.455], ["Ga", 0.0, 0.8333, 0.455], ["Ga", 1.0, 0.3333, 0.455], ["N", 0.0, 0.5, 0.4406], ["N", 0.1667, 0.8333, 0.4406], ["N", 0.0, 0.0, 0.4406], ["N", 0.1667, 0.3333, 0.4406], ["N", 0.3333, 0.6667, 0.4406], ["N", 0.3333, 0.1667, 0.4406], ["N", 0.5, 0.5, 0.4406], ["N", 0.6667, 0.8333, 0.4406], ["N", 0.5, 0.0, 0.4406], ["N", 0.6667, 0.3333, 0.4406], ["N", 0.8333, 0.6667, 0.4406], ["N", 0.8333, 0.1667, 0.4406], ["Ga", 0.0, 0.5, 0.3967], ["Ga", 0.1667, 0.8333, 0.3967], ["Ga", 0.0, 0.0, 0.3967], ["Ga", 0.1667, 0.3333, 0.3967], ["Ga", 0.3333, 0.6667, 0.3967], ["Ga", 0.3333, 0.1667, 0.3967], ["Ga", 0.5, 0.5, 0.3967], ["Ga", 0.6667, 0.8333, 0.3967], ["Ga", 0.5, 0.0, 0.3967], ["Ga", 0.6667, 0.3333, 0.3967], ["Ga", 0.8333, 0.6667, 0.3967], ["Ga", 0.8333, 0.1667, 0.3967], ["N", 0.1667, 0.6667, 0.3823], ["N", 0.3333, 1.0, 0.3823], ["N", 0.1667, 0.1667, 0.3823], ["N", 0.3333, 0.5, 0.3823], ["N", 0.5, 0.8333, 0.3823], ["N", 0.5, 0.3333, 0.3823], ["N", 0.6667, 0.6667, 0.3823], ["N", 0.8333, 1.0, 0.3823], ["N", 0.6667, 0.1667, 0.3823], ["N", 0.8333, 0.5, 0.3823], ["N", 0.0, 0.8333, 0.3823], ["N", 1.0, 0.3333, 0.3823], ["H", 0.3333, 1.0, 0.3594], ["H", 0.1667, 0.1667, 0.3594], ["H", 0.3333, 0.5, 0.3594], ["H", 0.5, 0.8333, 0.3594], ["H", 0.6667, 0.6667, 0.3594], ["H", 0.6667, 0.1667, 0.3594], ["H", 0.8333, 0.5, 0.3594], ["H", 0.0, 0.8333, 0.3594], ["H", 1.0, 0.3333, 0.3594], ["Ga", 0.0005, 0.4955, 0.0026], ["Ga", 0.1644, 0.8305, 0.0016], ["Ga", 0.0047, 0.003, 0.9991], ["Ga", 0.1709, 0.3352, 0.0024], ["Ga", 0.3358, 0.668, 0.0017], ["Ga", 0.3337, 0.1663, 0.0026], ["Ga", 0.5003, 0.4938, 0.9989], ["Ga", 0.6744, 0.8385, 0.0001], ["Ga", 0.4982, 0.9961, 0.9995], ["Ga", 0.6631, 0.3261, 0.9995], ["Ga", 0.8323, 0.6564, 0.9977], ["Ga", 0.8381, 0.1655, 0.998], ["N", 0.1655, 0.6651, 0.0156], ["N", 0.3336, 0.9985, 0.0154], ["N", 0.1689, 0.1667, 0.0155], ["N", 0.3387, 0.5019, 0.0146], ["N", 0.5053, 0.835, 0.0146], ["N", 0.501, 0.3309, 0.0154], ["N", 0.6683, 0.6645, 0.0121], ["N", 0.8409, 0.0042, 0.015], ["N", 0.6692, 0.1617, 0.0128], ["N", 0.8302, 0.4928, 0.0148], ["N", 0.9956, 0.8299, 0.0128], ["N", 0.0008, 0.329, 0.0154], ["Ga", 0.1664, 0.6665, 0.0589], ["Ga", 0.3338, 0.9999, 0.0587], ["Ga", 0.1664, 0.1662, 0.0588], ["Ga", 0.3346, 0.5004, 0.0584], ["Ga", 0.5013, 0.8343, 0.0582], ["Ga", 0.5005, 0.3335, 0.0586], ["Ga", 0.6671, 0.6663, 0.0571], ["Ga", 0.8348, 0.0015, 0.0581], ["Ga", 0.6676, 0.166, 0.0574], ["Ga", 0.8323, 0.4991, 0.0582], ["Ga", 0.9985, 0.8328, 0.0575], ["Ga", 0.9993, 0.3319, 0.0587], ["N", 0.0, 0.5, 0.0727], ["N", 0.1667, 0.8333, 0.0727], ["N", 0.0, 0.0, 0.0727], ["N", 0.1667, 0.3333, 0.0727], ["N", 0.3333, 0.6667, 0.0727], ["N", 0.3333, 0.1667, 0.0727], ["N", 0.5, 0.5, 0.0727], ["N", 0.6667, 0.8333, 0.0727], ["N", 0.5, 0.0, 0.0727], ["N", 0.6667, 0.3333, 0.0727], ["N", 0.8333, 0.6667, 0.0727], ["N", 0.8333, 0.1667, 0.0727], ["Ga", 0.0, 0.5, 0.1166], ["Ga", 0.1667, 0.8333, 0.1166], ["Ga", 0.0, 0.0, 0.1166], ["Ga", 0.1667, 0.3333, 0.1166], ["Ga", 0.3333, 0.6667, 0.1166], ["Ga", 0.3333, 0.1667, 0.1166], ["Ga", 0.5, 0.5, 0.1166], ["Ga", 0.6667, 0.8333, 0.1166], ["Ga", 0.5, 0.0, 0.1166], ["Ga", 0.6667, 0.3333, 0.1166], ["Ga", 0.8333, 0.6667, 0.1166], ["Ga", 0.8333, 0.1667, 0.1166], ["N", 0.1667, 0.6667, 0.131], ["N", 0.3333, 1.0, 0.131], ["N", 0.1667, 0.1667, 0.131], ["N", 0.3333, 0.5, 0.131], ["N", 0.5, 0.8333, 0.131], ["N", 0.5, 0.3333, 0.131], ["N", 0.6667, 0.6667, 0.131], ["N", 0.8333, 1.0, 0.131], ["N", 0.6667, 0.1667, 0.131], ["N", 0.8333, 0.5, 0.131], ["N", 0.0, 0.8333, 0.131], ["N", 1.0, 0.3333, 0.131], ["Ga", 0.1667, 0.6667, 0.1749], ["Ga", 0.3333, 1.0, 0.1749], ["Ga", 0.1667, 0.1667, 0.1749], ["Ga", 0.3333, 0.5, 0.1749], ["Ga", 0.5, 0.8333, 0.1749], ["Ga", 0.5, 0.3333, 0.1749], ["Ga", 0.6667, 0.6667, 0.1749], ["Ga", 0.8333, 1.0, 0.1749], ["Ga", 0.6667, 0.1667, 0.1749], ["Ga", 0.8333, 0.5, 0.1749], ["Ga", 0.0, 0.8333, 0.1749], ["Ga", 1.0, 0.3333, 0.1749], ["N", 0.0, 0.5, 0.1893], ["N", 0.1667, 0.8333, 0.1893], ["N", 0.0, 0.0, 0.1893], ["N", 0.1667, 0.3333, 0.1893], ["N", 0.3333, 0.6667, 0.1893], ["N", 0.3333, 0.1667, 0.1893], ["N", 0.5, 0.5, 0.1893], ["N", 0.6667, 0.8333, 0.1893], ["N", 0.5, 0.0, 0.1893], ["N", 0.6667, 0.3333, 0.1893], ["N", 0.8333, 0.6667, 0.1893], ["N", 0.8333, 0.1667, 0.1893], ["Ga", 0.0, 0.5, 0.2332], ["Ga", 0.1667, 0.8333, 0.2332], ["Ga", 0.0, 0.0, 0.2332], ["Ga", 0.1667, 0.3333, 0.2332], ["Ga", 0.3333, 0.6667, 0.2332], ["Ga", 0.3333, 0.1667, 0.2332], ["Ga", 0.5, 0.5, 0.2332], ["Ga", 0.6667, 0.8333, 0.2332], ["Ga", 0.5, 0.0, 0.2332], ["Ga", 0.6667, 0.3333, 0.2332], ["Ga", 0.8333, 0.6667, 0.2332], ["Ga", 0.8333, 0.1667, 0.2332], ["N", 0.1667, 0.6667, 0.2476], ["N", 0.3333, 1.0, 0.2476], ["N", 0.1667, 0.1667, 0.2476], ["N", 0.3333, 0.5, 0.2476], ["N", 0.5, 0.8333, 0.2476], ["N", 0.5, 0.3333, 0.2476], ["N", 0.6667, 0.6667, 0.2476], ["N", 0.8333, 1.0, 0.2476], ["N", 0.6667, 0.1667, 0.2476], ["N", 0.8333, 0.5, 0.2476], ["N", 0.0, 0.8333, 0.2476], ["N", 1.0, 0.3333, 0.2476], ["H", 0.3333, 1.0, 0.2705], ["H", 0.1667, 0.1667, 0.2705], ["H", 0.3333, 0.5, 0.2705], ["H", 0.5, 0.8333, 0.2705], ["H", 0.6667, 0.6667, 0.2705], ["H", 0.6667, 0.1667, 0.2705], ["H", 0.8333, 0.5, 0.2705], ["H", 0.0, 0.8333, 0.2705], ["H", 1.0, 0.3333, 0.2705], ["Be", 0.1111, 0.1844, 0.751], ["O", 0.9051, 0.324, 0.776], ["O", 0.9315, 0.4426, 0.6705], ["O", 0.2494, 0.2931, 0.823], ["Be", 0.5055, 0.557, 0.9336], ["Be", 0.8805, 0.4971, 0.9462], ["O", 0.335, 0.0905, 0.8041], ["O", 0.8082, 0.5107, 0.7167], ["O", 0.8355, 0.493, 0.8129], ["O", 0.8057, 0.7464, 0.8519], ["O", 0.8135, 0.3924, 0.9188], ["O", 0.5318, 0.7092, 0.8555], ["Be", 0.2267, 0.3994, 0.9275], ["O", 0.5221, 0.8373, 0.9163], ["O", 0.1594, 0.3262, 0.9611], ["Zr", 0.6571, 0.9814, 0.6949], ["O", 0.8458, 0.9552, 0.7081], ["O", 0.2423, 0.6182, 0.8617], ["Be", 0.2286, 0.0348, 0.7753], ["O", 0.9586, 0.4791, 0.8737], ["O", 0.3661, 0.5429, 0.8084], ["Be", 0.1118, 0.0374, 0.8716], ["O", 0.0017, 0.3313, 0.7146], ["Be", 0.0882, 0.2287, 0.8394], ["Be", 0.2695, 0.3926, 0.7964], ["O", 0.2679, 0.687, 0.75], ["Be", 0.1355, 0.323, 0.7029], ["O", 0.4663, 0.4952, 0.6694], ["O", 0.0585, 0.8808, 0.8725], ["O", 0.077, 0.381, 0.9155], ["Be", 0.7826, 0.6245, 0.7313], ["Be", 0.0495, 0.2668, 0.8885], ["O", 0.0312, 0.1185, 0.8706], ["O", 0.8063, 0.9823, 0.9132], ["Be", 0.0074, 0.0142, 0.705], ["O", 0.8596, 0.7135, 0.7607], ["Be", 0.7643, 0.7878, 0.6898], ["Be", 0.8705, 0.0199, 0.9479], ["O", 0.6547, 0.6799, 0.927], ["O", 0.8808, 0.2081, 0.8906], ["O", 0.3175, 0.1494, 0.9597], ["O", 0.1331, 0.7901, 0.6701], ["Be", 0.2942, 0.1811, 0.8256], ["O", 0.6632, 0.8313, 0.6698], ["Be", 0.8238, 0.9919, 0.7408], ["O", 0.6189, 0.3499, 0.6717], ["Be", 0.4342, 0.8671, 0.8049], ["Be", 0.2308, 0.745, 0.9477], ["O", 0.7566, 0.9818, 0.8542], ["O", 0.7192, 0.8973, 0.9614], ["Be", 0.935, 0.5342, 0.6978], ["Be", 0.0933, 0.4926, 0.8633], ["Be", 0.2149, 0.9498, 0.7324], ["O", 0.2096, 0.3741, 0.7641], ["Be", 0.9971, 0.0566, 0.7898], ["O", 0.3682, 0.5425, 0.9197], ["O", 0.4531, 0.9912, 0.9585], ["Be", 0.8671, 0.0565, 0.8804], ["Be", 0.827, 0.0184, 0.8218], ["O", 0.6975, 0.0362, 0.7402], ["Be", 0.1691, 0.1782, 0.9473], ["Be", 0.6656, 0.7118, 0.8381], ["O", 0.6486, 0.2179, 0.7182], ["O", 0.1389, 0.0993, 0.7759], ["O", 0.256, 0.101, 0.8553], ["Be", 0.2574, 0.7313, 0.8838], ["Be", 0.6703, 0.8333, 0.9283], ["O", 0.4935, 0.2953, 0.9116], ["Be", 0.6174, 0.711, 0.7381], ["Be", 0.5257, 0.4138, 0.6855], ["O", 0.0726, 0.6035, 0.7155], ["O", 0.1216, 0.3662, 0.8586], ["O", 0.0284, 0.7724, 0.82], ["Be", 0.4277, 0.7412, 0.7502], ["Be", 0.6446, 0.11, 0.8094], ["Be", 0.1935, 0.7479, 0.7758], ["O", 0.3478, 0.1059, 0.7477], ["O", 0.514, 0.0167, 0.6719], ["O", 0.3256, 0.6918, 0.9622], ["O", 0.8746, 0.1792, 0.9545], ["Be", 0.339, 0.4775, 0.7428], ["O", 0.0537, 0.8983, 0.718], ["Be", 0.6543, 0.9322, 0.772], ["Be", 0.6723, 0.3726, 0.7092], ["Zr", 0.3464, 0.5081, 0.8529], ["O", 0.0204, 0.0429, 0.9578], ["Be", 0.7502, 0.3898, 0.8389], ["Be", 0.9626, 0.6265, 0.803], ["O", 0.1884, 0.8507, 0.9602], ["Be", 0.6614, 0.152, 0.7478], ["Be", 0.3594, 0.2929, 0.8988], ["Be", 0.9263, 0.3671, 0.8992], ["O", 0.2809, 0.815, 0.8056], ["Zr", 0.0743, 0.4759, 0.7501], ["O", 0.4831, 0.8066, 0.7174], ["O", 0.4851, 0.447, 0.9584], ["Be", 0.7916, 0.1259, 0.9191], ["O", 0.8905, 0.9102, 0.8052], ["Zr", 0.225, 0.9067, 0.8394], ["O", 0.4323, 0.401, 0.8718], ["O", 0.1299, 0.1746, 0.7153], ["Zr", 0.4472, 0.1466, 0.7027], ["Zr", 0.5565, 0.897, 0.8671], ["O", 0.3148, 0.9347, 0.711], ["Be", 0.667, 0.2608, 0.9291], ["O", 0.5801, 0.136, 0.7771], ["O", 0.8684, 0.7504, 0.6709], ["O", 0.6947, 0.4181, 0.8676], ["O", 0.3173, 0.6392, 0.6686], ["O", 0.8181, 0.1602, 0.6716], ["O", 0.7317, 0.2532, 0.8249], ["O", 0.3273, 0.1765, 0.6714], ["O", 0.4723, 0.6109, 0.7542], ["O", 0.5153, 0.3533, 0.717], ["Be", 0.9134, 0.3057, 0.6861], ["Be", 0.535, 0.9742, 0.9324], ["O", 0.1604, 0.3, 0.6684], ["Be", 0.0184, 0.3394, 0.9493], ["O", 0.7414, 0.0468, 0.7964], ["O", 0.5272, 0.9753, 0.8288], ["Zr", 0.271, 0.7411, 0.702], ["Be", 0.7797, 0.65, 0.9288], ["O", 0.2249, 0.2541, 0.9152], ["Be", 0.5018, 0.657, 0.7902], ["O", 0.6443, 0.6864, 0.8041], ["Be", 0.8923, 0.1787, 0.7847], ["Be", 0.3551, 0.529, 0.6822], ["Be", 0.9056, 0.7557, 0.8771], ["O", 0.9453, 0.1099, 0.7598], ["O", 0.8329, 0.605, 0.9575], ["O", 0.3421, 0.8784, 0.8705], ["O", 0.6433, 0.113, 0.9183], ["O", 0.7204, 0.8443, 0.758], ["O", 0.9771, 0.1603, 0.8144], ["O", 0.987, 0.4647, 0.9619], ["Be", 0.3167, 0.0024, 0.9562], ["Be", 0.8327, 0.4974, 0.8881], ["O", 0.5005, 0.8165, 0.7814], ["O", 0.8586, 0.6431, 0.9011], ["O", 0.6873, 0.6694, 0.7147], ["Be", 0.0319, 0.8469, 0.6816], ["Be", 0.9182, 0.8161, 0.8274], ["Be", 0.4417, 0.128, 0.7762], ["Be", 0.4857, 0.3061, 0.9474], ["Be", 0.7784, 0.779, 0.7824], ["Be", 0.364, 0.6817, 0.9278], ["O", 0.1555, 0.8685, 0.7633], ["O", 0.2378, 0.7053, 0.916], ["O", 0.0585, 0.0132, 0.67], ["O", 0.616, 0.2932, 0.9595], ["Be", 0.1829, 0.1728, 0.6798], ["O", 0.054, 0.6035, 0.78], ["Be", 0.0059, 0.8156, 0.7495], ["Be", 0.5593, 0.3809, 0.8818], ["Be", 0.8291, 0.3592, 0.8008], ["O", 0.2773, 0.4708, 0.7123]]}, "definitions": "The barrier for holes is the channel's valence edge less the insulator's, and that for electrons is the insulator's conduction edge less the channel's. By our own rule, the glass's valence edge passes over one filled level for every 20 anions, which in oxides usually puts it 0.2 to 0.7 eV under the highest, and with nitrogen can put it further. Its conduction edge passes over up to as many empty levels that are spread over fewer than ten atoms.", "run_times": ["r²SCAN and HSE06 on the channel's crystal (4 atoms): 11 s on 16 vCPUs (Intel Xeon).", "melt, quench and vibrations of the glass with PET-MAD, 6 runs (141 atoms): 2,813 to 4,764 s each on 4 vCPUs (AMD EPYC).", "r²SCAN relaxation of the glass in the DFT code, 6 runs (141 atoms): 96 to 371 s each on 16 vCPUs (AMD EPYC, Intel Xeon).", "levels of the glass in the DFT code, once with HSE06 and twice with dielectric-dependent PBE0, 6 runs (141 atoms): 132 to 295 s each on 16 vCPUs (AMD EPYC, Intel Xeon).", "melt and quench of the insulator on the channel with PET-MAD, 10 runs (324 atoms): 792 to 4,879 s each on 16 vCPUs (AMD EPYC, Intel Xeon).", "r²SCAN relaxation of the stack in the DFT code, 10 runs (414 atoms): 320 to 986 s each on 16 vCPUs (AMD EPYC, Intel Xeon)."]}